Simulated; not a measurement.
{"formula": "Li3Ge3P7", "space_group": "P2_1/m", "property": "electric field gradients and quadrupole couplings", "method": {"name": "r²SCAN", "program": "dft", "known_error": "In our tests on 74 crystals, 83 quadrupole couplings of various elements lay typically 10% from the measured ones, and within 25% four times in five, though small ones can be far off."}, "notes": ["The gradients are for atoms at rest. Vzz is the tensor's principal value of largest size. A coupling is the size of eQVzz/h, for the isotope's tabulated quadrupole moment Q (Stone, IAEA, INDC(NDS)-0833, 2021). A site's number counts its element's sites in the structure's order."], "caution": "Some of these results are doubtful; see the notes after them.", "structure": {"cell": {"a": 6.51, "b": 7.405, "c": 10.884, "beta": 102.95}, "sites": [["Li", "2e", 0.1141, 0.25, 0.4767], ["Li", "2e", 0.6647, 0.25, 0.5657], ["Li", "2e", 0.7822, 0.25, 0.8428], ["Ge", "2e", 0.2457, 0.25, 0.2341], ["Ge", "4f", 0.2395, 0.0004, 0.7592], ["P", "2e", 0.1865, 0.25, 0.0132], ["P", "2e", 0.383, 0.25, 0.6839], ["P", "2e", 0.6118, 0.25, 0.3247], ["P", "4f", 0.1194, 0.505, 0.3112], ["P", "4f", 0.3259, 0.5131, 0.9819]], "relaxed_in": "r²SCAN", "starting_structure": "a guess, made by putting other elements into another crystal's structure, and relaxing or resizing it with learned potentials"}, "values": {"sites": {"Li1": {"Vzz_1e21_V_per_m2": 0.21, "asymmetry": 0.41, "Vzz_axis": "at 77° to its shortest bond (to P)", "isotope": "7Li", "quadrupole_coupling_size_MHz": 0.204, "highest_NQR_line_MHz": 0.105}, "Li2": {"Vzz_1e21_V_per_m2": -0.091, "asymmetry": 0.16, "Vzz_axis": "towards a neighbouring P", "isotope": "7Li", "quadrupole_coupling_size_MHz": 0.088, "highest_NQR_line_MHz": 0.044}, "Li3": {"Vzz_1e21_V_per_m2": 0.033, "asymmetry": 0.65, "Vzz_axis": "at 82° to its shortest bond (to P)", "isotope": "7Li", "quadrupole_coupling_size_MHz": 0.032, "highest_NQR_line_MHz": 0.017}, "Ge1": {"Vzz_1e21_V_per_m2": 4.94, "asymmetry": 0.88, "isotope": "73Ge", "quadrupole_coupling_size_MHz": 23.4, "highest_NQR_line_MHz": 3.64}, "Ge2": {"Vzz_1e21_V_per_m2": -4.39, "asymmetry": 0.83, "isotope": "73Ge", "quadrupole_coupling_size_MHz": 20.8, "highest_NQR_line_MHz": 3.26}, "P1": {"Vzz_1e21_V_per_m2": -8.97, "asymmetry": 0.51}, "P2": {"Vzz_1e21_V_per_m2": -10.3, "asymmetry": 0.77}, "P3": {"Vzz_1e21_V_per_m2": -7.15, "asymmetry": 0.11}, "P4": {"Vzz_1e21_V_per_m2": -9.89, "asymmetry": 0.76}, "P5": {"Vzz_1e21_V_per_m2": -8.08, "asymmetry": 0.55}}}, "ground_state": {"method": "r²SCAN", "program": "dft", "energy_above_hull_meV_per_atom": 6, "magnetic_order": "none"}, "notes_on_the_results": {"notes": ["Where the asymmetry is near 1, Vzz's sign and axis say little.", "The remaining notes are on the crystal's structure and ground state.", "At its size, the gap in r²SCAN is typically 20 to 40% too narrow, by our tests, and can be under half the real one."]}, "run_times": {"this_property": ["r²SCAN single point with electric field gradients (26 atoms, 80 k-points): 9 s on 16 vCPUs (AMD EPYC)."]}}